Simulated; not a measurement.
{"fragment": "TiCl", "formula": "TiCl", "face": "γ-TiAl(110)", "about": "Part of a network of reactions for the thermal atomic layer deposition of TiAl on itself. The slab was cut from the crystal at rev-vdW-DF2's lattice (a = 2.808, c = 4.064 Å), and is 8.4 Å thick, with its lowest 57% of atoms held and Al outermost. Its indices are those of the usual four-atom cell, whose a is √2 times that one. In rev-vdW-DF2 it had the lowest surface energy, by only 1 to 3%, of 8 endings of 5 low-index faces that aren't polar, each in its smallest cell, at chemical potentials midway between those of the film's equilibria with its two neighbouring solids. In rev-vdW-DF2's tests of this slab with Cl, CO and an adatom, a finer k-mesh than the energies' moved an energy of adsorption by up to 0.02 eV (1.3%), a wider cell (where the site was the same) by 0.02 eV (1.4%), and more held layers by 0.09 eV (6.0%), where the percentages are of those energies' mean size. The film is taken to be this form of the crystal, though it may grow in another, or be amorphous. The clean slab has no moment in rev-vdW-DF2, but r²SCAN+rVV10 has a magnetic state that is 5 meV an atom lower, which isn't used.", "method": "Plane-wave PAW DFT. rev-vdW-DF2 made the structures and vibrations, from starts that learned potentials proposed, and r²SCAN+rVV10, optB88-vdW and RPBE are single points on those structures. optB88-vdW is close kin to rev-vdW-DF2, so their agreement shows little, and RPBE has no dispersion, so it binds large fragments too weakly. A star marks what is adsorbed. Each fragment is alone in its cell on a clean face, where a film that grows is crowded and rough. Energies are electronic, with no zero-point energy unless they say so. The slab is Al48Ti36, with its lowest 48 atoms held, in a cell of 1.37 nm² by 25 Å, with a dipole correction. Its k-mesh is 2×2 shifted for structures and 3×3 for energies, which are extrapolated from a Gaussian smearing of 0.2 eV. Each energy had a search for lower electronic states. rev-vdW-DF2's also tested for a magnet, and the other methods have spin only where it found one. Free molecules and solids were relaxed in rev-vdW-DF2 too, in cells and meshes of their own, and each method has one cutoff for them and the slab. Atoms count as bonded within 1.22 times the sum of their covalent radii plus 0.1 Å, and hollows of different stacking aren't told apart. Wavenumbers are with the slab held still, so by the reduced mass the stretch of a bond to one of its atoms is too low, by up to about half where that atom is much the lighter.", "search": "The learned potential PET-MAD relaxed 40 starts, which were made by docking it at random sites. It then tried 16 changes to the lowest. Another learned potential relaxed 48 more starts. DFT relaxed 2 of the proposed structures.", "known_errors": ["Against 9 binding energies of H, O and small molecules on Ru, Rh and Ir, derived from measurements, the mean absolute error was 0.33 eV (29% of the mean size) in rev-vdW-DF2, 0.49 (43%) in r²SCAN+rVV10, 0.33 (29%) in optB88-vdW and 0.29 (25%) in RPBE. In rev-vdW-DF2, all of them were too strong. RPBE's error is mostly that of NH₃ and two alkanes, which it binds too weakly or not at all. In rev-vdW-DF2, 7 differences between them of over 0.2 eV (0.61 on average) were 25% off, and 100% had the right sign. So rev-vdW-DF2 missed our pass mark (0.2 eV and 25%, with differences under 50% off and 85% right in sign). Trends between faces are barely tested. No measured case had a halogen, a precursor or a large ligand, or was on Mo or a compound.", "In all 26 whole reactions that were checked against tabulated enthalpies (of metal halides, carbonyls and RuO₄), all four methods put the way from the gaseous precursor to the film too far uphill, by a mean 1.6 to 1.9 eV a molecule (47% to 57% of the mean size). Their spread doesn't show this error, and how it's shared among the steps is unknown.", "A random 75 early fragments were searched again, about three times as hard and from another seed. In rev-vdW-DF2 that found a state over 0.1 eV lower (3% of a mean formation energy) in 6 of them, by at most 0.8 eV. The larger ones among them had had about 50 to 65 starts on PET-MAD, where later ones have 112."], "formation_energy_eV": {"reaction": "Ti(solid) + HCl(g) → TiCl* + 0.5 H2(g)", "rev-vdW-DF2": -1.64, "r²SCAN+rVV10": -1.76, "optB88-vdW": -1.74, "RPBE": -1.58, "range": "0.18 eV, 11% of their mean size (0.12 eV without RPBE)", "signs": "agree"}, "in_rev-vdW-DF2": {"bonded": "Ti to 4 Al and 1 Ti", "bonds_to_the_slab_Å": {"Ti1–Ti(s)": [2.62], "Ti1–Al(s)": [2.78, 2.78, 2.78, 2.78]}, "own_bonds_Å": {"Ti1–Cl2": 2.23}, "bader_charge_e": 0.33, "bader_charges_e": {"Ti1": 0.96, "Cl2": -0.63}, "work_function_eV": {"clean": 4.29, "with_it": 4.8}, "d_band_centre_of_the_bonded_atoms_when_clean_eV": 1.13, "moment_of_the_cell_μB": 0.89, "largest_move_of_a_slab_atom_Å": 0.12, "wavenumbers_cm-1": "22 29 122 131 180 418", "poses_and_their_eV_above_it_on_the_structures_mesh": [["Ti to 4 Al and 1 Ti", 0.0], ["Ti to 4 Al and 1 Ti; Cl to 1 Al", 0.01]], "structure_Å": "Ti1 0.00 0.00 1.17; Cl2 0.00 0.03 3.41; Ti(s) 0.00 0.00 -1.44; Al(s) -2.12 -1.39 0.03; Al(s) 2.12 -1.39 0.03; Al(s) -2.12 1.39 0.03; Al(s) 2.12 1.39 0.03"}, "notes_on_the_results": {"doubts": ["It has a moment, but r²SCAN+rVV10 would make the whole slab a magnet. So that method ran without spin, and its energy includes rev-vdW-DF2's change with spin, of -0.03 eV."]}, "run_times": ["a search for a fragment's poses with the learned potential PET-MAD (86 atoms): 164 s on 16 vCPUs (Intel Xeon).", "relaxations with a learned potential, and not DFT (86 atoms): 4 s on one shared H100.", "rev-vdW-DF2 relaxation of a slab, 3 runs (84 to 86 atoms): 24 to 1,096 s each on 16 vCPUs (AMD EPYC, Intel Xeon).", "rev-vdW-DF2 single point on a slab, with a search for lower electronic states, 5 runs (84 to 86 atoms): 22 to 735 s each on 16 vCPUs (AMD EPYC).", "r²SCAN+rVV10 single point on a slab, with a search for lower electronic states, 2 runs (84 to 86 atoms): 85 to 143 s each on 16 vCPUs (AMD EPYC).", "optB88-vdW single point on a slab, with a search for lower electronic states, 2 runs (84 to 86 atoms): 35 to 276 s each on 16 vCPUs (AMD EPYC).", "RPBE single point on a slab, with a search for lower electronic states, 2 runs (84 to 86 atoms): 26 to 450 s each on 16 vCPUs (AMD EPYC).", "rev-vdW-DF2 force constants of an adsorbate by finite differences in the DFT code (86 atoms): 263 s on 16 vCPUs (AMD EPYC)."]}